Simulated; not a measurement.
{"formula": "Na2SrHgSb2", "space_group": "Pmc2_1", "property": "Bader charges", "method": {"name": "r²SCAN+rVV10, with Bader's analysis of the density", "program": "our DFT code", "known_error": "In our tests on over 100 crystals, our DFT code's and VASP's mean charges of an element differed by 0.01 e in the median, and by about 0.3 e at most, in perchlorates, where our DFT code's match a calculation with all the electrons."}, "notes": ["Sites are numbered by element in the order of the structure's list, and are given only where an element's atoms differ by 0.05 e or more.", "A Bader charge is not an oxidation state: in a salt it's usually smaller, and in an alloy it also counts how the atoms share the space.", "Our own script averages the atoms' charges, and gives any maximum of the density on a bond between two like atoms of a non-metal or metalloid to those atoms.", "The values leave out spin–orbit coupling.", "The remaining notes are on the crystal's structure and ground state.", "With spin–orbit coupling a gap in r²SCAN+rVV10 is usually too narrow, so it needn't be nearer the real one than the gap without."], "caution": "The crystal's structure or ground state is in some doubt; see the notes after the results.", "values": {"mean_charges_e": {"Na": 0.81, "Sr": 1.4, "Hg": -0.39, "Sb": -1.31}, "charges_of_unlike_sites_e": {"Sb1": -1.2, "Sb2": -1.43}, "mean_basin_volumes_Å3": {"Na": 11.0, "Sr": 20.6, "Hg": 30.8, "Sb": 50.2}}, "structure": {"cell": {"a": 4.741, "b": 9.076, "c": 8.077}, "sites": [["Na", "2a", 0, 0.1682, 0], ["Na", "2b", 0.5, 0.076, 0.3272], ["Sr", "2a", 0, 0.4451, 0.3735], ["Hg", "2b", 0.5, 0.3129, 0.7137], ["Sb", "2a", 0, 0.1531, 0.6173], ["Sb", "2b", 0.5, 0.3713, 0.0902]], "relaxed_in": "r²SCAN+rVV10", "starting_structure": "a calculated one from the Alexandria database"}, "ground_state": {"method": "r²SCAN+rVV10", "program": "our DFT code", "energy_above_hull_meV_per_atom": 0, "magnetic_order": "none"}, "notes_on_the_results": {"notes": ["The remaining notes are on the crystal's structure and ground state.", "In r²SCAN+rVV10, a gap as narrow as this crystal's is often half the real one, or less."]}, "run_times": {"this_property": ["Our DFT code, r²SCAN+rVV10 single point with Bader charges (12 atoms, 108 k-points): 37 s on 4 vCPUs (AMD EPYC)."]}}